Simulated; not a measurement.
{"formula": "AgFe(CO3)2", "space_group": "R-3", "property": "lattice thermal conductivity", "of": {"temperature_K": 600}, "method": {"name": "the phonons' Boltzmann equation with three-phonon, four-phonon and isotope scattering but none by spins, and wave-like tunnelling between branches, on forces from r²SCAN+U", "program": "The DFT code, phono3py 4.13 and FourPhonon 1.3, with our own scripts for the force constants", "known_error": "In our test of r²SCAN near 300 K on 7 crystals with such strongly damped phonons, it was typically a factor of 1.4 from the measured value, and mostly too low. None of those was a metal or a magnet, or held hydrogen."}, "notes": ["The crystal is taken as perfectly ordered, and any mixing of its elements on one kind of site, as in a solid solution, would usually lower the conductivity, and greatly if their masses differ widely.", "The conductivity is a mean over directions, for the perfect lattice as it is at 0 K, whether or not that survives to this temperature.", "The force constants were fitted to the forces in 70 randomly displaced supercells, with Born charges found by perturbation theory with PBEsol+U, on the crystal as relaxed in that, with a U of 3.5 eV on Fe.", "The strongest bonds set the cubic forces' share, which says little of a loosely held atom.", "The carriers' medians are weighted by the heat that each mode carries, and that of the free path needn't be the product of the other two. These medians follow whichever modes still carry the heat, so more scattering can raise them.", "The carriers' speed along a direction is only its part that way, and the figures that name no direction are of the mean.", "Branches are counted from the lowest at each wavevector.", "The phonons' mesh has 1,089 wavevectors, and a listed mode's share of the heat is that of all its equivalent wavevectors together. The modes nearest Γ also stand for the longer waves that the mesh misses, so their shares, and those of the lowest frequencies, depend on the mesh. The four-phonon rates are sampled at random, so the lifetime and share of a mode that is scattered mostly that way can be far off.", "Tunnelling between branches is in the conductivity, and is left out of the shares of the heat and of the medians.", "The heat capacity and the diffusivity too are the vibrations' alone.", "Wavevectors q are in the reciprocal axes of the conventional cell.", "The remaining notes are on the crystal's structure and ground state.", "A non-collinear magnetic order, of which none was calculated, may be lower.", "In our tests on oxides, the gap in r²SCAN with a U missed measured ones by 0.5 eV on average, and was about as often too wide as too narrow.", "r²SCAN+U can choose the wrong magnetic order, or give one to a crystal that really has none."], "caution": "Some of these results are doubtful; see the notes after them.", "values": {"conductivity_W_per_m_K": 1.8, "conductivity_by_axis_W_per_m_K": {"a": 2.2, "b": 2.2, "c": 0.96}, "isotopically_pure_conductivity_W_per_m_K": 1.8, "conductivity_in_100_nm_grains_W_per_m_K": 1.6, "conductivity_by_axis_within_one_100_nm_grain_W_per_m_K": {"a": 2.0, "b": 2.0, "c": 0.81}, "frequency_below_which_heat_is_carried_in_100_nm_grains_cm-1": {"50%": 66, "90%": 216}, "percent_of_heat_by_the_lowest_three_branches_in_100_nm_grains": 59, "lattice_thermal_diffusivity_mm2_per_s": 0.56, "isochoric_heat_capacity_MJ_per_m3_K": 3.18, "heat_carriers": {"median_free_path_nm": 6.7, "median_speed_km_per_s": 2.6, "median_lifetime_ps": 2.7, "percent_of_heat_capacity_that_carries_half_the_heat": 1.1}, "heat_carriers_along_the_best_direction": {"median_speed_km_per_s": 2.0, "median_lifetime_ps": 2.2, "percent_of_heat_capacity_that_carries_half_the_heat": 0.97}, "heat_carriers_along_the_worst_direction": {"median_speed_km_per_s": 1.7, "median_lifetime_ps": 5.0, "percent_of_heat_capacity_that_carries_half_the_heat": 0.26}, "frequency_below_which_heat_is_carried_cm-1": {"50%": 57, "90%": 205}, "percent_of_heat_by_frequency_cm-1": {"0 to 50": 39, "50 to 100": 28, "100 to 150": 14, "150 to 200": 8, "200 to 250": 5, "250 to 300": 2, "over 300": 5}, "percent_of_heat_by_branch": {"1": 22, "2": 23, "3": 20, "4": 5, "5": 8, "6": 8, "7 to 30": 15}, "modes_that_carry_the_most_heat": [{"branch": 3, "at": "q = (1/11, 0, 0)", "equivalent_wavevectors": 6, "frequency_cm-1": 48, "speed_km_per_s": 5.9, "lifetime_ps": 6.2, "percent_of_heat": 6.1}, {"branch": 2, "at": "q = (1/11, 0, 0)", "equivalent_wavevectors": 6, "frequency_cm-1": 27, "speed_km_per_s": 3.5, "lifetime_ps": 12, "percent_of_heat": 4.3}, {"branch": 3, "at": "q = (0, 0, 1/3)", "equivalent_wavevectors": 2, "frequency_cm-1": 29, "speed_km_per_s": 4.1, "lifetime_ps": 22, "percent_of_heat": 3.5}, {"branch": 3, "at": "q = (0, 1/11, 1/3)", "equivalent_wavevectors": 6, "frequency_cm-1": 51, "speed_km_per_s": 5.1, "lifetime_ps": 5.3, "percent_of_heat": 3.4}, {"branch": 2, "at": "q = (1/11, 0, 1/3)", "equivalent_wavevectors": 6, "frequency_cm-1": 27, "speed_km_per_s": 3.0, "lifetime_ps": 14, "percent_of_heat": 3.1}, {"branch": 3, "at": "q = (1/11, 0, 1/3)", "equivalent_wavevectors": 6, "frequency_cm-1": 56, "speed_km_per_s": 5.5, "lifetime_ps": 3.5, "percent_of_heat": 2.6}, {"branch": 1, "at": "q = (1/11, 0, 1/3)", "equivalent_wavevectors": 6, "frequency_cm-1": 23, "speed_km_per_s": 2.4, "lifetime_ps": 16, "percent_of_heat": 2.2}, {"branch": 1, "at": "q = (0, 1/11, 1/3)", "equivalent_wavevectors": 6, "frequency_cm-1": 26, "speed_km_per_s": 2.5, "lifetime_ps": 9.2, "percent_of_heat": 1.4}], "heat_capacity_weighted_anharmonic_linewidth_percent_of_frequency": 5.4, "that_linewidth_without_four_phonon_scattering_percent": 3.5, "cubic_forces_at_classical_thermal_displacements_percent_of_harmonic": 20, "four_phonon_percent_of_heat_carrying_phonons_scattering": 26, "tunnelling_percent_of_conductivity": 24}, "structure": {"cell": {"a": 4.797, "c": 16.345}, "sites": [["Ag", "3a", 0, 0, 0], ["Fe", "3b", 0, 0, 0.5], ["C", "6c", 0, 0, 0.2366], ["O", "18f", 0.0418, 0.2861, 0.2378]], "relaxed_in": "r²SCAN+U (U = 2.5 eV on Fe)", "starting_structure": "a calculated one from the Alexandria database"}, "ground_state": {"method": "r²SCAN+U", "program": "dft", "energy_above_hull_meV_per_atom": 0, "magnetic_order": "antiferromagnetic"}, "notes_on_the_results": {"notes": ["The forces are those of the antiferromagnetic state that was calculated, at 0 K. Its spins then have less symmetry than the crystal, so the fit averages the force constants over their domains, and misses the harmonic forces by 0.8%. Heat that the spins carry is left out, and so is their scattering of phonons. That scattering would lower the lattice's part, above all where the spins are disordered. In our test at 300 K, MnF₂, MnO and MnTe, and NiO and Fe₂O₃ with a U, came out at 0.7 to 1.4 times their measured conductivities, but Cr₂O₃ at 3.4 times.", "The conductivity would be 33% higher without four-phonon scattering, and 1% lower in the relaxation-time approximation.", "Our own correction for the longest sound waves, which phono3py's mesh samples poorly, gives 9% of the conductivity.", "The grains' walls are taken to scatter every phonon. The conductivity in grains includes 0.42 W/(m K) of tunnelling, which was calculated again with the walls' scattering added to the modes' widths. The values by axis within one grain include tunnelling.", "Tunnelling isn't calculated again for the mean values without four-phonon scattering and with one isotope of each element, but is held at 0.42 W/(m K).", "By the fitted force constants, the lowest optical mode at Γ is 100 cm⁻¹, moving the atoms mostly perpendicular to c, with 61% of its kinetic energy on Ag, 22% on O and 13% on Fe; and the lowest mode of the waves that double the cell, at q = (0, 0, 3/2), is 57 cm⁻¹, moving the atoms mostly perpendicular to c, with 53% of its kinetic energy on O, 34% on Fe and 13% on C. A mode can be low because its atoms are heavy, so these shares needn't show which atom is held most loosely.", "At 600 K its phonons are strongly damped. Heat then also shifts their frequencies, which is left out, and can change the value by a third or more.", "A separate calculation of its harmonic spectrum, by frozen waves, found no imaginary mode at its own wavevectors."]}, "run_times": {"this_property": ["Drawing of randomly displaced supercells: 3 s on 4 vCPUs (Intel Xeon).", "r²SCAN+U single point, 74 runs (spin-polarised): from 17 s (60 atoms, 12 k-points) to 53 s (100 atoms, 12 k-points) on 16 vCPUs (AMD EPYC), summing to 39 min.", "PBEsol+U single point (20 atoms, 48 k-points, spin-polarised): 17 s on 4 vCPUs (AMD EPYC).", "PBEsol+U single point (20 atoms, 192 k-points, spin-polarised): 14 s on 16 vCPUs (AMD EPYC).", "PBEsol+U relaxation (20 atoms, 48 k-points, spin-polarised, 7 steps): 13 s on 16 vCPUs (AMD EPYC).", "PBEsol+U single point with band energies, 2 runs (20 atoms, 192 k-points, spin-polarised): 25 s (bands at 98 k-points) and 28 s (bands at 186 k-points) on 16 vCPUs (AMD EPYC).", "PBEsol+U DFPT permittivity and Born charges with their ground state (20 atoms, 120 k-points, further k-points of its own for the field's response, spin-polarised): 1.8 min on 16 vCPUs (AMD EPYC).", "phono3py and FourPhonon, phonon Boltzmann transport with three-phonon scattering and randomly sampled four-phonon processes, after a fit of force constants to given forces (10 atoms, 1,089 three-phonon q-points): 3.7 min on 16 vCPUs (AMD EPYC).", "Together these used 12 vCPU-hours."]}}